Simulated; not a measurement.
{"formula": "La5NSe4", "space_group": "I4/mmm", "property": "relaxed structure and formation energy", "method": {"name": "r²SCAN+rVV10", "program": "dft"}, "notes": ["A learned potential took the relaxation's first steps, and DFT finished it. No distortion of lower symmetry was looked for, except any that an order of spins or orbitals brings, so the crystal may be unstable against one.", "The hull is built from a list of measured and predicted phases of these elements, in the same method. Most of those were relaxed by a learned potential and then loosely by DFT, which in a few left the potential's cell as it was.", "The states at the Fermi level are averaged over about 0.1 eV.", "A label such as La1 counts that element's sites, in the structure's order.", "The formation energy is relative to double hcp La, N₂ molecules and trigonal Se.", "Our list of phases has no other structure of this formula, so none was compared."], "structure": {"cell": {"a": 4.22, "c": 29.685}, "sites": [["La", "2a", 0, 0, 0], ["La", "4e", 0, 0, 0.202], ["La", "4e", 0, 0, 0.418], ["N", "2b", 0, 0, 0.5], ["Se", "4e", 0, 0, 0.0996], ["Se", "4e", 0, 0, 0.306]], "relaxed_in": "r²SCAN+rVV10", "before_relaxation": {"source": "a calculated one from the Alexandria database", "space_group": "I4/mmm", "cell": {"a": 4.238, "c": 29.846}, "sites": [["La", "2a", 0, 0, 0], ["La", "4e", 0, 0, 0.2019], ["La", "4e", 0, 0, 0.4184], ["N", "2b", 0, 0, 0.5], ["Se", "4e", 0, 0, 0.0995], ["Se", "4e", 0, 0, 0.3057]]}}, "values": {"formation_energy_eV_per_atom": -2.057, "energy_above_hull_meV_per_atom": 83, "cohesive_energy_eV_per_atom": 5.73, "band_gap_eV": 0.0, "states_at_fermi_level_per_eV_per_atom": 0.46, "unenhanced_sommerfeld_coefficient_mJ_per_K2_per_mol_of_atoms": 1.09, "density_g_per_cm3": 6.44, "volume_Å3_per_atom": 26.43, "magnetic_order": "none", "dimensions_of_bonding": 3, "is_polar": false, "nearest_neighbours_Å": {"La–N": 2.43, "La–Se": 2.96}, "neighbours": {"La1": "2 Se at 2.96 Å, 4 N at 2.98 Å and 8 La at 3.85 Å [LaSe₂N₄ octahedron]", "La2": "6 Se (4 at 2.99, 1 at 3.04 and 1 at 3.09 Å) [LaSe₆ octahedron, angles 85 to 95°]", "La3": "1 N at 2.43 Å, 5 Se (4 at 3.03 and 1 at 3.32 Å) and 4 La at 3.85 Å [LaNSe₅ octahedron, angles 80 to 100°]", "N": "6 La (2 at 2.43 and 4 at 2.98 Å, the nearest two 180° apart)", "Se1": "6 La (1 at 2.96, 4 at 3.03 and 1 at 3.04 Å)", "Se2": "6 La (4 at 2.99, 1 at 3.09 and 1 at 3.32 Å)"}, "lowest_mixture_of_other_formulas": [{"formula": "LaSe", "space_group": "Fm-3m", "share_of_atoms": 0.7, "formation_energy_eV_per_atom": -2.274, "structure_is_from": "the Materials Project"}, {"formula": "La3N2Se", "space_group": "P-3m1", "share_of_atoms": 0.3, "formation_energy_eV_per_atom": -1.829, "structure_is_from": "OQMD"}], "energy_above_that_mixture_meV_per_atom": 83}, "notes_on_the_results": {"notes": ["Through its 4 N and 2 Se, La1 shares edges with 12 La, and corners with 6 La (La–N/Se–La 180°). Through its 6 Se, La2 shares edges with 12 La, and corners with 6 La (La–Se–La 171 to 180°). Through its 1 N and 5 Se, La3 shares edges with 12 La, and corners with 6 La (La–N/Se–La 160 to 180°).", "No lower state came from starting with parallel or opposed spins."], "on_the_method": {"known_error": "On compounds with a large volume per atom in our tests, it missed measured formation enthalpies by 0.06 eV per atom and volumes by 1.7% on average. Its competing phases and elements may have used any of our builds. Put on one zero, their energies agreed within 0.13 meV per atom in nine of ten, but about one magnetic run in fifty ended in another state."}}, "run_times": {"relaxation_and_ground_state": ["The learned potential PET-MAD, first guess at the structure, which DFT may not use (10 atoms): 14 s on 4 vCPUs (AMD EPYC).", "r²SCAN+rVV10 single point, 9 runs (10 atoms): from 12 s (200 k-points, light settings) to 31 s (144 k-points, spin-polarised, light settings) on 4 vCPUs (AMD EPYC), summing to 3.1 min.", "r²SCAN+rVV10 single point, 3 runs (20 atoms, spin-polarised, light settings): from 13 s (72 k-points) to 20 s (100 k-points) on 16 vCPUs (AMD EPYC), summing to 48 s.", "r²SCAN+rVV10 relaxation, 2 runs (10 atoms, 4 steps): 9 s (144 k-points) and 13 s (324 k-points) on 16 vCPUs (AMD EPYC).", "r²SCAN+rVV10 single point with band energies (10 atoms, 200 k-points, bands at 106 k-points): 16 s on 16 vCPUs (AMD EPYC).", "Together these used 36 vCPU-minutes."]}}